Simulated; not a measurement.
{"material": "amorphous SiO₂/largely crystalline HfO₂ with an oxide layer of 75% La and 25% Tc", "family": "dipole layers between amorphous silica and largely crystalline hafnia", "design": {"dopant": "La", "codopant": "Tc", "share": 25}, "added_cations_1e14_per_cm2": {"La": 5.44, "Tc": 1.81}, "method": "Learned potentials made this structure. NEP89 quenched the two films, and PET-MAD relaxed them, and then, with every mass set to 25 u, melted the middle of the stack at 5000 K, held it at 3200 K for 4.5 ps, cooled it to 1400 K in 9 ps and then to 100 K, and relaxed it. r²SCAN at 500 eV (PAW, Γ point, dipole correction) then relaxed it for up to 12 steps, towards 0.12 eV/Å. Atoms tagged 0 stayed where the potentials put them, and those tagged 2 moved as one body. The undoped stacks' and crystalline oxides' values were calculated beforehand in the DFT code, with the same PAW files. A threshold shift is the vacuum step of a blank, which is the same stack with a layer of HfO₂, less this stack's. In trials with Tc alone, no chain of bonds joined the silica to the hafnia in 8 of 11 cells. The shift of such a cell is that of two separate faces with the oxide between them, and not of a bonded gate stack.", "check_against_measurements": "This method missed its check: for six elements, differences between mean shifts were 0.32 V off, where 0.25 was allowed and predicting no change gives 0.44. That supports a large change's direction, and not its size. The other quantities are unchecked. No measured shift was compared for Tc.", "limits": "There is no silicon channel, gate metal or fixed charge, and the layer was put at the interface by hand. The potentials have no explicit long-range electrostatics. PET-MAD's energies favour large dipoles more than r²SCAN's do, so it probably exaggerates differences between layers. The slab's free faces can set its gap. The melt's height is fixed by an assumed volume for each oxide, which the added thickness mostly repeats.", "note": "This is one small glass. Its step scatters from glass to glass by 0.6 to 1.2 V, depending on the layer, so only the mean of many is a prediction. A state's shares are as the DFT code divides it among the atoms, and another division would give other shares.", "zero_of_the_shifts": "The blank only adds HfO₂ to HfO₂, which should shift nothing, yet its vacuum step lies 0.26 ± 0.05 V from that of the stack with no layer, for an unknown cause. So the zero of these shifts is unsure by about that much, and those from the blank were mostly more negative than the measured ones.", "threshold_shift_of_all_cells_V": {"mean": -0.511, "standard_error": 0.071, "cells": 113, "mean_from_the_stack_with_no_layer": -0.247}, "r2SCAN": {"vacuum_step_hafnia_less_silica_eV": -0.647, "slab_gap_eV": 1.131, "highest_filled_state_shares": {"O": 0.93, "Si": 0.0, "Hf": 0.04, "La": 0.02, "Tc": 0.0}, "lowest_empty_state_shares": {"O": 0.47, "Si": 0.0, "Hf": 0.01, "La": 0.03, "Tc": 0.5}, "threshold_shift_V": -0.455, "largest_force_left_eV_per_angstrom": 0.117, "dopants": {"La": {"effective_coordination_number": 4.82, "oxygen_bond_angstrom": 2.383, "share_of_its_oxygens_on_Si": 0.3, "share_of_its_oxygens_on_Hf": 0.35}, "Tc": {"effective_coordination_number": 4.34, "oxygen_bond_angstrom": 1.764, "share_of_its_oxygens_on_Si": 0.0, "share_of_its_oxygens_on_Hf": 0.22}}, "Si_O_Si_bridges": 43, "oxygens_on_one_Si": 10, "O_O_bonds": 0}, "structure_from_the_learned_potentials": {"cell_angstrom": [10.5, 10.5, 30.0], "elements": "O Si O Si O O Si Si O Si O Si O O O O Si O O O O Si Si O O O Si O O O O O Si O O O O Si O O O O Si O O Si Si Si O O O Si O O Si O O O O O O Si Si O O O O O Si Si Si Si O O O O O Hf O Hf O Hf O O O O Hf O O O Hf O O O Hf Hf O O O O O Hf O O O Hf O O O O O Hf Hf Hf Hf Hf Hf O O Hf O O O O Hf Hf O Hf O O Hf O Hf O O O O Hf Hf Hf O O O O O O O La O O O O O O O O Tc La La O La O O O Tc La La O", "tags": "110001111000001110101000011001101010100010010100000011001001111111111100121211121111221212211211111221221222122112122122212212122222111122121211111111111111111111111111", "positions_angstrom": [[2.406, 0.324, 13.174], [6.717, 1.133, 10.468], [5.775, 4.204, 5.395], [0.482, 7.724, 6.038], [7.397, 4.171, 7.405], [2.923, 3.855, 9.823], [5.101, 7.636, 11.467], [1.185, 6.815, 11.751], [3.592, 4.675, 12.308], [7.151, 4.893, 5.958], [1.87, 5.605, 8.274], [2.647, 4.184, 8.284], [4.549, 8.046, 6.296], [10.038, 4.964, 7.27], [10.33, 8.145, 17.624], [4.582, 7.114, 12.924], [6.61, 6.329, 9.487], [0.224, 9.252, 5.494], [7.556, 5.053, 9.69], [6.677, 8.81, 7.409], [2.568, 7.199, 16.907], [1.114, 0.074, 5.947], [10.056, 5.0, 5.639], [2.691, 8.866, 8.2], [0.391, 0.531, 7.315], [8.534, 5.55, 12.021], [2.462, 4.01, 11.351], [0.072, 7.45, 7.614], [1.223, 1.496, 5.166], [10.033, 5.779, 9.716], [2.106, 10.359, 10.553], [8.544, 4.627, 5.134], [2.601, 8.915, 9.88], [0.797, 4.043, 5.158], [2.144, 2.478, 11.743], [3.434, 2.932, 5.45], [6.866, 2.413, 9.466], [5.918, 7.465, 6.927], [4.088, 4.281, 7.549], [10.306, 6.548, 5.156], [0.458, 3.53, 15.09], [8.363, 1.619, 7.5], [0.286, 5.98, 8.294], [10.329, 7.359, 12.367], [2.669, 10.062, 6.0], [3.524, 5.94, 13.348], [9.507, 0.617, 8.122], [7.537, 9.067, 8.755], [5.611, 6.534, 8.22], [2.092, 7.518, 5.986], [8.942, 9.605, 8.227], [4.738, 3.371, 6.352], [8.046, 1.19, 11.447], [9.909, 1.226, 9.545], [7.131, 2.637, 7.89], [1.788, 3.089, 7.412], [9.452, 3.404, 10.913], [5.706, 2.26, 7.123], [6.842, 6.506, 5.99], [2.022, 9.652, 17.351], [4.033, 8.585, 10.64], [9.486, 1.769, 10.991], [0.432, 3.333, 16.704], [5.553, 6.309, 10.703], [0.931, 9.105, 15.131], [1.218, 5.118, 11.513], [7.596, 7.654, 9.559], [5.423, 1.192, 11.373], [1.703, 0.891, 11.84], [8.907, 4.938, 10.594], [1.808, 2.898, 5.774], [3.081, 8.616, 6.634], [9.037, 2.805, 21.249], [2.117, 9.039, 24.862], [3.616, 3.267, 19.796], [5.617, 9.037, 24.858], [7.49, 5.055, 19.293], [0.189, 6.925, 20.791], [1.851, 8.111, 20.623], [3.868, 2.639, 24.424], [7.125, 1.058, 16.327], [4.12, 1.562, 20.73], [5.592, 4.584, 17.373], [1.851, 3.966, 17.329], [3.87, 4.109, 23.033], [7.369, 4.108, 23.042], [5.458, 4.323, 19.374], [2.126, 6.596, 24.806], [3.991, 0.373, 19.176], [0.367, 4.112, 23.045], [7.366, 2.635, 24.428], [7.761, 9.024, 16.425], [5.659, 0.21, 21.198], [9.116, 6.595, 24.813], [3.824, 6.943, 20.709], [0.14, 1.398, 20.762], [2.215, 5.536, 21.158], [0.431, 0.017, 19.319], [3.806, 5.713, 18.935], [2.121, 3.787, 24.854], [7.371, 1.382, 22.842], [4.219, 5.882, 16.692], [3.875, 6.637, 22.848], [0.359, 1.386, 22.847], [8.878, 1.997, 19.077], [5.62, 5.226, 23.33], [0.365, 9.357, 23.048], [7.37, 6.635, 22.851], [0.306, 5.642, 19.251], [3.866, 9.357, 23.041], [9.115, 3.786, 24.862], [9.331, 4.02, 19.59], [2.05, 4.505, 19.279], [3.868, 7.888, 24.434], [2.303, 9.703, 19.369], [0.367, 7.89, 24.441], [9.117, 5.227, 23.338], [2.197, 0.572, 21.108], [5.618, 1.343, 24.794], [7.367, 7.887, 24.438], [3.866, 1.382, 22.842], [9.111, 0.152, 21.29], [7.369, 9.354, 23.043], [5.618, 6.593, 24.807], [5.696, 9.3, 19.476], [0.366, 2.639, 24.432], [3.88, 8.336, 19.256], [5.618, 10.471, 23.325], [0.369, 6.638, 22.856], [9.115, 9.038, 24.866], [2.116, 10.474, 23.331], [5.614, 3.785, 24.854], [7.397, 6.783, 20.643], [9.045, 7.909, 20.48], [4.658, 0.313, 15.23], [9.137, 5.458, 21.235], [2.115, 1.347, 24.798], [9.115, 10.474, 23.331], [7.582, 1.37, 20.662], [2.12, 5.228, 23.332], [5.595, 7.042, 16.194], [9.113, 1.344, 24.805], [0.779, 3.106, 19.894], [5.474, 5.468, 21.063], [9.648, 4.018, 17.445], [0.08, 1.085, 11.986], [5.667, 7.984, 21.063], [7.598, 6.409, 16.997], [0.439, 6.54, 15.603], [8.374, 6.372, 14.721], [2.143, 6.778, 13.089], [5.976, 2.606, 20.258], [5.378, 9.519, 17.311], [3.647, 5.414, 14.837], [6.284, 8.628, 11.848], [6.833, 7.65, 18.857], [1.046, 7.927, 16.419], [4.79, 10.3, 12.957], [2.268, 0.65, 15.724], [1.677, 7.671, 10.447], [9.207, 0.143, 17.786], [6.613, 9.514, 14.267], [7.291, 10.49, 19.153], [6.833, 10.258, 9.592], [6.349, 10.08, 15.991], [10.056, 5.085, 13.831], [8.151, 7.86, 13.083], [0.486, 1.681, 16.839]]}, "structure_after_r2SCAN": {"cell_angstrom": [10.5, 10.5, 30.0], "elements": "O Si O Si O O Si Si O Si O Si O O O O Si O O O O Si Si O O O Si O O O O O Si O O O O Si O O O O Si O O Si Si Si O O O Si O O Si O O O O O O Si Si O O O O O Si Si Si Si O O O O O Hf O Hf O Hf O O O O Hf O O O Hf O O O Hf Hf O O O O O Hf O O O Hf O O O O O Hf Hf Hf Hf Hf Hf O O Hf O O O O Hf Hf O Hf O O Hf O Hf O O O O Hf Hf Hf O O O O O O O La O O O O O O O O Tc La La O La O O O Tc La La O", "tags": "110001111000001110101000011001101010100010010100000011001001111111111100121211121111221212211211111221221222122112122122212212122222111122121211111111111111111111111111", "positions_angstrom": [[2.511, 0.41, 13.148], [6.75, 1.149, 10.462], [5.775, 4.204, 5.395], [0.482, 7.724, 6.038], [7.397, 4.171, 7.405], [2.955, 3.899, 9.825], [5.132, 7.637, 11.446], [1.241, 6.838, 11.77], [3.631, 4.674, 12.341], [7.151, 4.893, 5.958], [1.87, 5.605, 8.274], [2.647, 4.184, 8.284], [4.549, 8.046, 6.296], [10.038, 4.964, 7.27], [10.501, 8.506, 17.662], [4.688, 7.114, 12.921], [6.628, 6.318, 9.482], [0.224, 9.252, 5.494], [7.589, 5.058, 9.709], [6.677, 8.81, 7.409], [2.617, 7.386, 16.966], [1.114, 0.074, 5.947], [10.056, 5.0, 5.639], [2.691, 8.866, 8.2], [0.391, 0.531, 7.315], [8.602, 5.572, 12.046], [2.498, 4.048, 11.36], [0.072, 7.45, 7.614], [1.223, 1.496, 5.166], [10.054, 5.782, 9.72], [2.147, 10.377, 10.545], [8.544, 4.627, 5.134], [2.611, 8.922, 9.881], [0.797, 4.043, 5.158], [2.152, 2.516, 11.705], [3.434, 2.932, 5.45], [6.885, 2.43, 9.464], [5.918, 7.465, 6.927], [4.088, 4.281, 7.549], [10.306, 6.548, 5.156], [0.94, 3.868, 15.087], [8.363, 1.619, 7.5], [0.286, 5.98, 8.294], [10.401, 7.377, 12.426], [2.669, 10.062, 6.0], [3.604, 5.964, 13.359], [9.507, 0.617, 8.122], [7.537, 9.067, 8.755], [5.611, 6.534, 8.22], [2.092, 7.518, 5.986], [8.942, 9.605, 8.227], [4.738, 3.371, 6.352], [8.084, 1.2, 11.433], [9.931, 1.223, 9.538], [7.131, 2.637, 7.89], [1.788, 3.089, 7.412], [9.486, 3.407, 10.89], [5.706, 2.26, 7.123], [6.842, 6.506, 5.99], [2.298, 9.881, 17.331], [4.041, 8.561, 10.627], [9.528, 1.78, 10.984], [0.898, 3.727, 16.712], [5.573, 6.304, 10.695], [1.054, 9.512, 15.2], [1.262, 5.155, 11.524], [7.606, 7.651, 9.544], [5.446, 1.217, 11.349], [1.76, 0.926, 11.822], [8.942, 4.946, 10.621], [1.808, 2.898, 5.774], [3.081, 8.616, 6.634], [9.364, 3.152, 21.2], [2.441, 9.402, 24.863], [3.912, 3.617, 19.865], [5.941, 9.4, 24.859], [7.777, 5.398, 19.252], [0.489, 7.283, 20.806], [2.163, 8.454, 20.597], [4.192, 3.002, 24.425], [7.424, 1.376, 16.13], [4.434, 1.889, 20.733], [5.768, 4.849, 17.395], [2.29, 4.435, 17.342], [4.194, 4.472, 23.034], [7.693, 4.47, 23.043], [5.743, 4.646, 19.409], [2.45, 6.959, 24.807], [4.282, 0.728, 19.162], [0.69, 4.475, 23.046], [7.69, 2.998, 24.43], [7.996, 9.316, 16.359], [5.984, 0.551, 21.186], [9.44, 6.958, 24.814], [4.147, 7.314, 20.72], [0.479, 1.739, 20.764], [2.525, 5.897, 21.18], [0.743, 0.383, 19.286], [4.093, 6.063, 18.982], [2.444, 4.15, 24.855], [7.695, 1.745, 22.843], [4.256, 6.026, 16.735], [4.199, 7.0, 22.849], [0.683, 1.749, 22.848], [9.123, 2.384, 19.007], [5.944, 5.589, 23.331], [0.688, 9.72, 23.049], [7.694, 6.998, 22.852], [0.616, 5.994, 19.272], [4.19, 9.72, 23.042], [9.439, 4.149, 24.863], [9.635, 4.376, 19.549], [2.349, 4.867, 19.363], [4.192, 8.251, 24.436], [2.61, 10.035, 19.344], [0.691, 8.253, 24.442], [9.441, 5.59, 23.339], [2.51, 0.899, 21.107], [5.942, 1.706, 24.795], [7.691, 8.25, 24.439], [4.19, 1.745, 22.843], [9.435, 0.522, 21.276], [7.693, 9.717, 23.045], [5.942, 6.956, 24.808], [6.019, 9.658, 19.485], [0.689, 3.002, 24.433], [4.215, 8.696, 19.262], [5.942, 10.834, 23.326], [0.693, 7.001, 22.857], [9.439, 9.401, 24.867], [2.439, 10.837, 23.332], [5.938, 4.148, 24.856], [7.716, 7.129, 20.647], [9.347, 8.272, 20.554], [4.903, 0.537, 15.156], [9.439, 5.802, 21.221], [2.439, 1.71, 24.8], [9.439, 10.838, 23.333], [7.902, 1.719, 20.644], [2.444, 5.591, 23.333], [5.552, 7.307, 16.266], [9.437, 1.707, 24.806], [1.075, 3.434, 19.846], [5.8, 5.821, 21.07], [10.068, 4.376, 17.397], [0.128, 1.087, 11.973], [5.995, 8.339, 21.071], [7.594, 6.689, 16.984], [0.509, 6.97, 15.527], [8.394, 6.552, 14.733], [2.254, 6.835, 13.056], [6.275, 2.938, 20.268], [5.696, 9.958, 17.304], [3.76, 5.505, 14.86], [6.309, 8.649, 11.796], [7.155, 8.021, 18.866], [1.187, 8.266, 16.438], [4.875, 10.308, 12.936], [2.537, 0.921, 15.68], [1.666, 7.701, 10.445], [9.511, 0.536, 17.749], [6.826, 9.72, 14.187], [7.615, 10.847, 19.122], [6.852, 10.272, 9.585], [6.621, 10.383, 15.913], [10.101, 5.244, 13.969], [8.194, 7.955, 13.031], [0.946, 2.082, 16.905]]}, "run_times": ["melt and quench of 2 cells with the learned potential PET-MAD, 64 runs (168 atoms): 2,134 to 11,784 s each on 4 vCPUs (AMD EPYC, Intel Xeon).", "r²SCAN relaxation, 128 runs (168 atoms): 155 to 1,141 s each on 16 vCPUs (AMD EPYC, Intel Xeon).", "HSE06 single point, 4 runs (168 atoms): 984 to 2,833 s each on 16 vCPUs (AMD EPYC, Intel Xeon)."]}